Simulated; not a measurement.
{"formula": "Tl6SeBr2Cl2", "space_group": "C2/m", "property": "orbital make-up of the electronic states", "method": {"name": "r²SCAN+rVV10, with Löwdin's projections of the states", "program": "our DFT code", "known_error": "In our tests on 61 crystals, our DFT code and VASP agreed within 0.05 eV on a centre and 1 point on a share nine times in ten, but another choice of orbitals often changes a share by 10 to 60% of itself, and typically moves a centre by 0.1 eV, or by 0.3 for an early metal's d and 0.7 for a metal's p."}, "notes": ["Our DFT code projects the states on free atoms' orbitals, made orthogonal by Löwdin's method, and our own script averages over energy, so counts and shares are approximate.", "A shell's centre is the mean energy of the middle 80% of its filled states, over all its element's atoms, and its marks are the means around their 10% and 90% points. Its count includes its share of the bonds, so a formally empty shell has one too.", "Energies are from the valence-band top, and states are counted down to −17 eV. A shell may have gaps between its marks, so its centre is a mean and needn't be a level. Weight in a distant band can pull a mark far out, and the centre too.", "The shares of the highest filled and the lowest empty state are means over any states that are degenerate with them. Those within 0.3 eV can differ, since a flatter band nearby can outweigh that state.", "The rest of the states lies in shells that aren't named, such as most elements' outer s, or in no orbital, as between the atoms.", "These states are calculated without spin–orbit coupling, which would split Br 4p, Se 4p and Tl 6p.", "The remaining notes are on the crystal's structure and ground state.", "Without spin–orbit coupling, the gap in r²SCAN+rVV10 of a halide of Tl or Pb is typically about 10% too narrow.", "With spin–orbit coupling a gap in r²SCAN+rVV10 is usually too narrow, so it needn't be nearer the real one than the gap without."], "values": {"filled_shells": {"Tl 6s": {"electrons_per_atom": 1.8, "centre_eV": -4.51, "lower_mark_eV": -6.2, "upper_mark_eV": -1.1}, "Tl 6p": {"electrons_per_atom": 1.0, "centre_eV": null, "lower_mark_eV": null, "upper_mark_eV": -0.8}, "Se 4p": {"electrons_per_atom": 4.5, "centre_eV": -1.58, "lower_mark_eV": -5.1, "upper_mark_eV": -0.5}, "Br 4p": {"electrons_per_atom": 5.3, "centre_eV": -2.57, "lower_mark_eV": -4.6, "upper_mark_eV": -1.5}, "Cl 3p": {"electrons_per_atom": 5.4, "centre_eV": -2.98, "lower_mark_eV": -5.1, "upper_mark_eV": -1.9}}, "shares_within_0.3_eV_of_the_valence_band_top_percent": {"Se 4p": 38, "Tl 6s": 31, "Tl 6p": 11, "Br 4p": 10, "Cl 3p": 8, "the rest": 1}, "shares_within_0.3_eV_of_the_conduction_band_bottom_percent": {"Tl 6p": 76, "Tl 6s": 8, "Cl 3p": 2, "Se 4p": 1, "Br 4p": 1, "the rest": 11}, "shares_of_the_highest_filled_state_percent": {"Tl 6s": 38, "Se 4p": 35, "Br 4p": 16, "Tl 6p": 6, "Cl 3p": 4, "the rest": 1}, "shares_of_the_lowest_empty_state_percent": {"Tl 6p": 79, "Tl 6s": 7, "Cl 3p": 1, "Br 4p": 1, "the rest": 12}}, "structure": {"cell": {"a": 6.863, "b": 14.061, "c": 8.02, "beta": 114.17}, "sites": [["Tl", "4i", 0.2775, 0, 0.7959], ["Tl", "8j", 0.1997, 0.351, 0.7374], ["Se", "2a", 0, 0, 0], ["Br", "4h", 0, 0.1469, 0.5], ["Cl", "4g", 0, 0.2907, 0]], "relaxed_in": "r²SCAN+rVV10", "starting_structure": "a calculated one from the Alexandria database"}, "ground_state": {"method": "r²SCAN+rVV10", "program": "our DFT code", "energy_above_hull_meV_per_atom": 48, "magnetic_order": "none"}, "notes_on_the_results": {"notes": ["Part of Tl 6p lies far down, among the s bands, which pull its lower mark down to −14.0 eV, and can pull its centre too, which comes out at −4.27 eV, so neither is given as a value."]}, "run_times": {"this_property": ["Our DFT code, r²SCAN+rVV10 single point with density of states (11 atoms, 100 k-points, 800-point k-mesh for the density of states): 51 s on 16 vCPUs (Intel Xeon)."]}}